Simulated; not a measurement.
{"formula": "GdNi4P2", "space_group": "P4_2/mnm", "property": "surface energy and work function", "of": {"face": "(1 0 0)", "terminations": ["Ni, with Ni at 0.55 Å and P at 0.97 Å beneath it as cut", "Gd, with Ni at 0.60 Å beneath it as cut"]}, "method": {"name": "r²SCAN on a slab", "program": "dft", "known_error": "In our r²SCAN tests on four faces of Fe and Ni, work functions were 0.25 to 1.0 eV too low, and Fe's mean surface energy matched measurement; other magnets' are untested."}, "notes": ["The slab was started in the crystal's magnetic order, and no other was tried at the face.", "The surface stress is rough: in our test on one face of a metal, it went from 0.8 to 1.9 N/m with the mesh and the thickness.", "The moments are sizes, for each element's outermost atoms, however deep those lie. Each is within a sphere whose radius is about 0.4 of its atom's shortest bond, so a change in that bond at the face changes the value by that alone.", "The cut breaks 23.6 Gd–Ni (3.05 to 3.16 Å), 23.6 Ni–Ni (2.56 to 2.60 Å), 11.8 Gd–P (2.80 to 2.85 Å) and 7.9 Ni–P (2.32 Å) bonds per nm², for the two new faces together.", "The slab's two sides differ, so its energy and stress are their means, and any pair of numbers is in the order of the terminations.", "The slab is bare and stoichiometric. A learned potential (PET-OMat, with Tb for Gd) chose its cut and starting positions, from which r²SCAN relaxed it, with its middle held. A reconstruction may have been missed, and no other thickness was tried.", "The remaining notes are on the crystal's structure and ground state.", "r²SCAN can choose the wrong magnetic order in a metal."], "structure": {"cell": {"a": 7.098, "c": 3.575}, "sites": [["Gd", "2a", 0, 0, 0], ["Ni", "8i", 0.162, 0.5847, 0], ["P", "4f", 0.2791, 0.2791, 0]], "relaxed_in": "r²SCAN", "starting_structure": "a calculated one from the Open Quantum Materials Database", "slab": {"atoms": 28, "thickness_A": 14.2, "surface_cell": {"a": 3.57, "b": 7.1, "gamma": 90.0}}}, "values": {"mean_surface_energy_J_per_m2": 1.96, "work_function_eV": [4.78, 3.06], "mean_tensile_surface_stress_averaged_over_directions_N_per_m": 1.3, "outer_atoms_move_out_from_slab_middle_A": [{"Ni": -0.33}, {"Gd": -0.04}], "moment_within_spheres_of_topmost_atoms_μB": [{"Gd": 7.0}, {"Gd": 7.13}], "their_moment_within_spheres_in_the_crystal_μB": [{"Gd": 7.01}, {"Gd": 7.01}]}, "ground_state": {"method": "r²SCAN", "program": "dft", "energy_above_hull_meV_per_atom": 17, "magnetic_order": "antiferromagnetic"}, "notes_on_the_results": {"notes": ["Another cut of this face gives 1.86 J/m²."]}, "run_times": {"this_property": ["The learned potential PET-OMat, first guess at the structure, which DFT may not use (14 atoms): 8 s on 4 vCPUs (AMD EPYC).", "The learned potential PET-OMat, screening and relaxations of candidate slabs, 3 runs (at most 96 atoms): from 53 s (1 face) to 3.8 min (11 faces) on 16 vCPUs, summing to 6.1 min.", "r²SCAN relaxation in a fixed cell, 4 runs (spin-polarised, cell with vacuum, 5 steps): from 2.3 min (28 atoms, 66 k-points) to 4.7 min (70 atoms, 20 k-points) on 16 vCPUs, summing to 13 min.", "r²SCAN single point, 8 runs (spin-polarised): from 68 s (14 atoms, 1,248 k-points) to 5.3 min (70 atoms, 42 k-points, cell with vacuum) on 16 vCPUs (AMD EPYC), summing to 20 min.", "Together these used 11 vCPU-hours.", "These runs were for 4 cuts of its faces together."]}}